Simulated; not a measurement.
{"formula": "V7S12", "space_group": "C2/m", "property": "one free layer's structure and bands, and the energy to peel it off the crystal", "method": {"name": "r²SCAN+rVV10", "program": "dft", "known_error": "Layers with moments or a Hubbard U are all but untested against measurement, and in our tests of r²SCAN+rVV10 on others its exfoliation energies lay within the wide scatter of measurements for three crystals and 35% under the one measurement for a fourth, and of gapless layers only graphene has been compared, whose work function it put 0.3 eV too low."}, "notes": ["The layer's values leave out spin–orbit coupling.", "The free layer keeps the order of spins that it has within the crystal, and no other was tried.", "r²SCAN can give a metal moments that the real one lacks, so the layer's may be false, and so may the bands that it has with them.", "The shortest contact between the crystal's layers is S–S.", "The layer was relaxed with about 14 Å of vacuum between its images, keeping its symmetry, and wasn't tested for distortions or unstable vibrations. Its cell is converged to about 0.3% by its stress, with any steps made between relaxations in fixed cells.", "The space group and the ground state are the bulk crystal's, as are the sizes of the errors in the later notes, though their warnings about the method hold for the layer too.", "The remaining notes are on the crystal's structure and ground state.", "Without a U, r²SCAN+rVV10 can turn an insulating sulfide or selenide with moments into a metal, as r²SCAN did GaV₄S₈ in our tests, though most such metals had no gap in HSE06 either.", "r²SCAN+rVV10 can give a metal moments that are too large, or that the real one lacks, and can choose the wrong order.", "r²SCAN's large moments on V made several metals' volumes over 5% too large in our tests."], "caution": "Some of these results are doubtful; see the notes after them.", "values": {"exfoliation_energy_meV_per_Å2": 26.2, "exfoliation_energy_meV_per_atom": 37, "exfoliation_energy_from_a_better_stacking_meV_per_Å2": 27.6, "layer_band_gap_eV": 0.0, "layer_states_at_fermi_level_per_eV_per_atom": 0.36, "layer_work_function_eV": 6.16, "layer_magnetic_order": "antiferromagnetic", "layer_thickness_between_outermost_nuclei_Å": 8.91, "layer_strain_when_freed_percent": 0.0, "layer_spacing_in_the_crystal_Å": 11.92, "shortest_contact_between_layers_Å": 3.54}, "structure": {"free_layer": {"layer_group_in_its_standard_setting": "p-31m", "cell": {"a": 5.541, "b": 9.579, "gamma": 90.0}, "columns": ["element", "x", "y", "height_Å", "moment_within_its_sphere_μB"], "atoms": [["V", 0.4976, 0.5, -2.999, 0.01], ["V", 0.9976, 0.0, -2.999, -0.01], ["V", 0.0025, 0.3325, -2.992, 0.73], ["V", 0.0025, 0.6675, -2.992, 0.73], ["V", 0.5025, 0.1675, -2.992, -0.73], ["V", 0.5025, 0.8325, -2.992, -0.73], ["V", 0.0, 0.0, 0.0, -1.7], ["V", 0.5, 0.5, 0.0, 1.7], ["V", 0.4975, 0.1675, 2.992, -0.73], ["V", 0.4975, 0.8325, 2.992, -0.73], ["V", 0.9975, 0.3325, 2.992, 0.73], ["V", 0.9975, 0.6675, 2.992, 0.73], ["V", 0.0024, 0.0, 2.999, -0.01], ["V", 0.5024, 0.5, 2.999, 0.01], ["S", 0.1664, 0.5, -4.455, -0.04], ["S", 0.6664, 0.0, -4.455, 0.04], ["S", 0.166, 0.1652, -4.448, 0.0], ["S", 0.166, 0.8348, -4.448, 0.0], ["S", 0.666, 0.3348, -4.448, 0.0], ["S", 0.666, 0.6652, -4.448, 0.0], ["S", 0.1658, 0.166, -1.53, 0.01], ["S", 0.1658, 0.834, -1.53, 0.01], ["S", 0.6658, 0.334, -1.53, -0.01], ["S", 0.6658, 0.666, -1.53, -0.01], ["S", 0.1678, 0.5, -1.522, -0.06], ["S", 0.6678, 0.0, -1.522, 0.06], ["S", 0.3322, 0.0, 1.522, 0.06], ["S", 0.8322, 0.5, 1.522, -0.06], ["S", 0.3342, 0.334, 1.53, -0.01], ["S", 0.3342, 0.666, 1.53, -0.01], ["S", 0.8342, 0.166, 1.53, 0.01], ["S", 0.8342, 0.834, 1.53, 0.01], ["S", 0.334, 0.3348, 4.448, 0.0], ["S", 0.334, 0.6652, 4.448, 0.0], ["S", 0.834, 0.1652, 4.448, 0.0], ["S", 0.834, 0.8348, 4.448, 0.0], ["S", 0.3336, 0.0, 4.455, 0.04], ["S", 0.8336, 0.5, 4.455, -0.04]], "relaxed_in": "r²SCAN+rVV10"}, "bulk_crystal": {"cell": {"a": 5.541, "b": 9.579, "c": 12.07, "beta": 98.89}, "sites": [["V", "2a", 0, 0, 0], ["V", "4i", 0.0817, 0, 0.2514], ["V", "8j", 0.0864, 0.3325, 0.2507], ["S", "4i", 0.2086, 0, 0.6271], ["S", "4i", 0.2899, 0, 0.8728], ["S", "8j", 0.2087, 0.166, 0.128], ["S", "8j", 0.209, 0.3348, 0.6277]], "relaxed_in": "r²SCAN+rVV10", "starting_structure": "a guess, made by putting other elements into another crystal's structure, and relaxing or resizing it with learned potentials"}}, "ground_state": {"method": "r²SCAN+rVV10", "program": "dft", "energy_above_hull_meV_per_atom": 33, "magnetic_order": "antiferromagnetic"}, "notes_on_the_results": {"notes": ["By an estimate from runs of rigid layers, the crystal would gain 1.4 meV/Å² by sliding its layers to another stacking.", "The cell given is the layer's magnetic one, with 2 times the area of its chemical cell."]}, "run_times": {"this_property": ["r²SCAN+rVV10 single point, 11 runs (38 atoms, spin-polarised): from 47 s (60 k-points, cell with vacuum) to 3.8 min (360 k-points) on 16 vCPUs (AMD EPYC), summing to 24 min.", "r²SCAN+rVV10 relaxation in a fixed cell, 3 runs (38 atoms, 60 k-points, spin-polarised, cell with vacuum): from 65 s (5 steps) to 2.5 min (6 steps) on 16 vCPUs (AMD EPYC), summing to 5.2 min.", "r²SCAN+rVV10 single point with band energies (38 atoms, 60 k-points, bands at 81 k-points, spin-polarised, cell with vacuum): 3.5 min on 16 vCPUs (AMD EPYC).", "Together these used 8.8 vCPU-hours."]}}